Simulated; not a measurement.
{"formula": "RbBeCl3", "space_group": "Cmc2_1", "property": "relaxed structure and formation energy", "method": {"name": "r²SCAN+rVV10", "program": "dft"}, "notes": ["A learned potential took the relaxation's first steps, and DFT finished it. No distortion of lower symmetry was looked for, except any that an order of spins or orbitals brings, so the crystal may be unstable against one.", "The hull is built from a list of measured and predicted phases of these elements, in the same method. Most of those were relaxed by a learned potential and then loosely by DFT, which in a few left the potential's cell as it was.", "A label such as Cl1 counts that element's sites, in the structure's order.", "The formation energy is relative to bcc Rb, hcp Be and Cl₂ molecules.", "The gap of a halide in r²SCAN+rVV10 is typically 25 to 35% too narrow, by our tests."], "structure": {"cell": {"a": 6.861, "b": 12.786, "c": 5.731}, "sites": [["Rb", "4a", 0, 0.1321, 0], ["Be", "4a", 0, 0.4259, 0.0963], ["Cl", "4a", 0, 0.4238, 0.4668], ["Cl", "8b", 0.2471, 0.3573, 0.0033]], "relaxed_in": "r²SCAN+rVV10", "before_relaxation": {"source": "a calculated one from the Alexandria database", "space_group": "Cmc2_1", "cell": {"a": 6.993, "b": 14.437, "c": 5.811}, "sites": [["Rb", "4a", 0, 0.1527, 0], ["Be", "4a", 0, 0.4265, 0.0829], ["Cl", "4a", 0, 0.4409, 0.4472], ["Cl", "8b", 0.2393, 0.3588, 0.0038]]}}, "values": {"formation_energy_eV_per_atom": -2.004, "energy_above_hull_meV_per_atom": 11, "cohesive_energy_eV_per_atom": 3.73, "band_gap_eV": 6.16, "gap_is_direct": false, "least_direct_gap_eV": 6.31, "density_g_per_cm3": 2.65, "volume_Å3_per_atom": 25.14, "magnetic_order": "none", "dimensions_of_bonding": 3, "is_polar": true, "nearest_neighbours_Å": {"Be–Cl": 1.98, "Rb–Cl": 3.34}, "neighbours": {"Rb": "10 Cl at 3.34 to 3.92 Å and 1 Be at 3.80 Å [1 more Cl at 4.59 Å]", "Be": "4 Cl (2 at 1.98, 1 at 2.06 and 1 at 2.12 Å) [BeCl₄ tetrahedron, angles 105 to 118°]", "Cl1": "2 Be at 2.06 and 2.12 Å (110° apart) and 2 Rb at 3.51 Å", "Cl2": "1 Be at 1.98 Å and 4 Rb (2 at 3.34, 1 at 3.37 and 1 at 3.92 Å)"}, "shortest_distances_of_other_pairs_Å": {"Be–Be": 3.44}, "lowest_mixture_of_other_formulas": [{"formula": "Rb2BeCl4", "space_group": "Pnma", "share_of_atoms": 0.7, "formation_energy_eV_per_atom": -2.14, "structure_is_by_analogy": true}, {"formula": "BeCl2", "space_group": "I4_1/acd", "share_of_atoms": 0.3, "formation_energy_eV_per_atom": -1.707, "structure_is_from": "the Materials Project"}], "energy_above_that_mixture_meV_per_atom": 6}, "notes_on_the_results": {"notes": ["Through its 4 Cl, Be shares corners with 2 Be (Be–Cl–Be 110°). That count leaves out Rb.", "The crystal lies 11 meV per atom above another structure of this formula, one from OQMD in space group C2/m. That structure has a formation energy of −2.015 eV per atom and 25.0 Å³ per atom, and is listed with 10 atoms in its primitive cell. On its own mesh of k-points, that structure's gap is 6.5 eV in r²SCAN+rVV10.", "No moments survive from a start with parallel spins.", "The band gap is indirect, from a point near k = (0, 1, 0.43) to Γ. The least direct gap lies at Γ. Here k is in the reciprocal axes of the conventional cell."], "on_the_method": {"known_error": "On compounds with a large volume per atom in our tests, it missed measured formation enthalpies by 0.06 eV per atom and volumes by 1.7% on average. Its competing phases and elements may have used any of our builds. Put on one zero, their energies agreed within 0.13 meV per atom in nine of ten, but about one magnetic run in fifty ended in another state."}}, "run_times": {"relaxation_and_ground_state": ["The learned potential PET-MAD, first guess at the structure, which DFT may not use (10 atoms): 22 s on 4 vCPUs (Intel Xeon).", "r²SCAN+rVV10 single point, 2 runs (10 atoms): 13 s (36 k-points, spin-polarised) and 17 s (160 k-points) on 4 vCPUs (Intel Xeon).", "r²SCAN+rVV10 relaxation, 2 runs (10 atoms): 11 s (48 k-points, 2 steps) and 18 s (36 k-points, 7 steps) on 4 vCPUs (Intel Xeon).", "r²SCAN+rVV10 single point with band energies (10 atoms, 48 k-points, bands at 58 k-points): 4 s on 16 vCPUs (AMD EPYC).", "r²SCAN+rVV10 single point with band energies, 2 runs (10 atoms, 48 k-points): 13 s (bands at 9 k-points) and 13 s (bands at 7 k-points) on 4 vCPUs (Intel Xeon).", "Together these used 8.2 vCPU-minutes."]}}